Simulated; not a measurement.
{"formula": "In2CrSbO8", "space_group": "Cmmm", "property": "band gap", "method": {"name": "HSE06, without phonons or spin–orbit coupling, but for the values that name the coupling", "program": "dft", "known_error": "In our tests on 44 magnetic insulators of 3d metals, HSE06 missed the measured gap, mostly an edge of absorption, by 0.7 eV on average, and was usually too wide."}, "notes": ["Whether the gap is direct is judged in the zone of the magnetic cell, which is twice as large as the crystal's primitive cell and folds its bands.", "HSE06 can hold up moments and open a false gap in a compound that is really a metal, as many with one d electron or a mixed valence are.", "That is with the moments along c, and is only an estimate, since a magnet's band edges may be other states in the two methods.", "The remaining notes are on the crystal's structure and ground state.", "r²SCAN+U can choose the wrong magnetic order, or give one to a crystal that really has none."], "caution": "The crystal's structure or ground state is in some doubt; see the notes after the results.", "structure": {"cell": {"a": 6.588, "b": 6.792, "c": 6.256}, "sites": [["In", "4k", 0, 0, 0.2456], ["Cr", "2b", 0.5, 0, 0], ["Sb", "2c", 0.5, 0, 0.5], ["O", "4g", 0.229, 0, 0], ["O", "4h", 0.2069, 0, 0.5], ["O", "8n", 0, 0.3187, 0.2413]], "relaxed_in": "r²SCAN+U (U = 1 eV on Cr)", "starting_structure": "a calculated one from the Alexandria database"}, "values": {"band_gap_eV": 1.64, "gap_type": "indirect", "least_direct_gap_eV": 1.97, "band_gap_with_spin_orbit_eV": 1.64, "sizes_of_the_largest_moments_within_atomic_spheres_μB": {"Cr": 1.05, "O": 0.12}}, "ground_state": {"method": "r²SCAN+U", "program": "dft", "energy_above_hull_meV_per_atom": 103, "band_gap_eV": 0.52, "band_gap_with_spin_orbit_eV": 0.52, "magnetic_order": "antiferromagnetic", "kind_of_order_is_decided_in_this_method": false}, "notes_on_the_results": {"notes": ["Spin–orbit coupling doesn't change the gap in r²SCAN+U on this structure, and so is taken not to change HSE06's.", "The remaining notes are on the crystal's structure and ground state.", "The magnetic order is undecided, since the lowest states are too close to rank with confidence.", "The gap depends on the order: in r²SCAN+U and on the same k-points, another state, with a net moment of 1.0 μB per formula unit, has a gap that is 0.26 eV narrower."]}, "run_times": {"this_property": ["HSE06 single point with band energies (24 atoms, 30 k-points, bands at 7 k-points, spin-polarised): 82 s on 16 vCPUs (AMD EPYC)."]}}